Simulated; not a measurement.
{"formula": "Sr2MgRhO6", "space_group": "I4/m", "property": "magnetic ground state among collinear orders", "method": {"name": "r²SCAN", "program": "dft", "known_error": "On insulators without a U in our tests, it told rightly whether a magnet has a net moment or is an antiferromagnet in 124 of 135, missed measured ordered moments by 0.4 μB on average, and gave an order to 9 of 22 that really have none. Its competing phases and elements may have used one too. Put on one zero, their energies agreed within 0.13 meV per atom in nine of ten, but about one magnetic run in fifty ended in another state."}, "notes": ["The moments are spins alone, and a site's is that within a sphere whose radius is about 0.4 of its atom's shortest bond. That holds only a third to three quarters of a 4d or 5d ion's spin.", "A label such as O1 counts that element's sites, in the structure's order."], "caution": "Some of these results are doubtful; see the notes after them.", "values": {"magnetic_order": "antiferromagnetic", "kind_of_order_is_decided_in_this_method": true, "net_moment_μB_per_formula_unit": 0.0, "site_moments_μB": {"Rh": [1.21, -1.21], "O1": [0.14, -0.14], "O2": [0.19, -0.19]}, "list_of_orders": [{"order": "the ground state's order (spins opposed in none of the Rh–Rh pairs at 5.53 Å and all at 5.58 Å)", "energy_meV_per_magnetic_atom": -56}, {"order": "spins opposed in all of the Rh–Rh pairs at 5.53 Å and half at 5.58 Å", "energy_meV_per_magnetic_atom": -51}, {"order": "spins opposed in half of the Rh–Rh pairs at 5.53 Å and half at 5.58 Å", "energy_meV_per_magnetic_atom": -39}, {"order": "parallel spins", "energy_meV_per_magnetic_atom": 0}]}, "structure": {"cell": {"a": 5.534, "c": 7.922}, "sites": [["Sr", "4d", 0, 0.5, 0.25], ["Mg", "2a", 0, 0, 0], ["Rh", "2b", 0, 0, 0.5], ["O", "4e", 0, 0, 0.2576], ["O", "8h", 0.2241, 0.2914, 0]], "relaxed_in": "r²SCAN", "starting_structure": "a calculated one from the Alexandria database"}, "ground_state": {"method": "r²SCAN", "program": "dft", "energy_above_hull_meV_per_atom": 0}, "notes_on_the_results": {"notes": ["By their coarse meshes of k-points, the list's energies can be several meV off.", "Spins are parallel out to 5.53 Å, and opposed in all of the Rh–Rh pairs at 5.57 Å and in none at 7.83 Å. The spins form alternating (001) layers, 4.0 Å apart.", "This is the lowest state found from five collinear starts. The list's distances and energies, per Rh, are from rougher runs with fewer k-points, on the structure relaxed from parallel spins. With the two compared states relaxed and with the full k-points, this state lies 57 meV per Rh below parallel spins. The list leaves out the state without moments, which lies at +390. In the list, the state at 0 is a metal.", "Without a U, the gap in r²SCAN of a compound with moments on an open d shell can be several times too narrow.", "The ground state leaves out spin–orbit coupling, which is strong on Rh, and can change or remove the moments, and with them the order and any gap."]}}